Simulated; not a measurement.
{"formula": "K2InSn2Cl7", "space_group": "Imm2", "property": "relaxed structure and formation energy", "method": {"name": "r²SCAN+rVV10", "program": "dft"}, "notes": ["A learned potential took the relaxation's first steps, and DFT finished it. No distortion of lower symmetry was looked for, except any that an order of spins or orbitals brings, so the crystal may be unstable against one.", "The values with spin–orbit coupling rest on a further run, with no atom moved. All the others leave it out.", "The hull is built from a list of measured and predicted phases of these elements, in the same method. Most of those were relaxed by a learned potential and then loosely by DFT, which in a few left the potential's cell as it was.", "A label such as Cl1 counts that element's sites, in the structure's order.", "The formation energy is relative to bcc K, fcc In, grey Sn and Cl₂ molecules.", "Our list of phases has no other structure of this formula, so none was compared.", "The gap of a halide in r²SCAN+rVV10 is typically 25 to 35% too narrow, by our tests.", "With spin–orbit coupling a gap in r²SCAN+rVV10 is usually too narrow, so it needn't be nearer the real one than the gap without."], "caution": "Some of these results are doubtful; see the notes after them.", "values": {"formation_energy_eV_per_atom": -1.47, "energy_above_hull_meV_per_atom": 119, "cohesive_energy_eV_per_atom": 3.19, "band_gap_eV": 2.43, "gap_is_direct": true, "least_direct_gap_eV": 2.43, "density_g_per_cm3": 2.81, "volume_Å3_per_atom": 33.46, "magnetic_order": "none", "formation_energy_with_spin_orbit_eV_per_atom": -1.464, "band_gap_with_spin_orbit_eV": 2.31, "least_direct_gap_with_spin_orbit_eV": 2.31, "dimensions_of_bonding": 3, "is_polar": true, "nearest_neighbours_Å": {"Sn–Cl": 2.49, "K–Cl": 3.0, "In–Cl": 3.13}, "neighbours": {"K": "5 Cl at 3.00 to 3.13 Å", "In": "4 Cl (2 at 3.13 and 2 at 3.21 Å) [InCl₄, all to one side, with angles of 71, 100 and 121°; 4 more Cl at 3.84 Å]", "Sn": "5 Cl at 2.49 to 2.94 Å [SnCl₅ square pyramid]", "Cl1": "2 Sn at 2.71 Å (155° apart) and 2 In at 3.21 Å", "Cl2": "2 Sn at 2.80 Å (168° apart) and 1 In at 3.13 Å", "Cl3": "1 Sn at 2.94 Å and 4 K (1 at 3.00, 2 at 3.02 and 1 at 3.08 Å)", "Cl4": "1 Sn at 2.49 Å and 1 K at 3.13 Å"}, "shortest_distances_of_other_pairs_Å": {"K–Sn": 3.67}, "lowest_mixture_of_other_formulas": [{"formula": "KSn2Cl5", "space_group": "I4/mcm", "share_of_atoms": 0.476, "formation_energy_eV_per_atom": -1.514, "structure_is_from": "the Materials Project"}, {"formula": "KInCl3", "space_group": "P-3", "share_of_atoms": 0.357, "formation_energy_eV_per_atom": -1.758, "structure_is_by_analogy": true}, {"formula": "K3InCl6", "space_group": "P2_1/c", "share_of_atoms": 0.119, "formation_energy_eV_per_atom": -2.017, "structure_is_from": "the Materials Project"}, {"formula": "Sn", "share_of_atoms": 0.048}], "energy_above_that_mixture_meV_per_atom": 119}, "structure": {"cell": {"a": 5.576, "b": 23.839, "c": 6.042}, "sites": [["K", "4d", 0, 0.2817, 0], ["In", "2a", 0, 0, 0.4253], ["Sn", "4d", 0, 0.3891, 0.5659], ["Cl", "2b", 0, 0.5, 0.6634], ["Cl", "4d", 0, 0.1006, 0.0919], ["Cl", "4d", 0, 0.2673, 0.4937], ["Cl", "4d", 0, 0.4064, 0.1593]], "relaxed_in": "r²SCAN+rVV10", "before_relaxation": {"source": "a calculated one from the Alexandria database", "space_group": "Imm2", "cell": {"a": 5.681, "b": 25.255, "c": 6.236}, "sites": [["K", "4d", 0, 0.2754, 0], ["In", "2a", 0, 0, 0.3278], ["Sn", "4d", 0, 0.3906, 0.5115], ["Cl", "2b", 0, 0.5, 0.5856], ["Cl", "4d", 0, 0.103, 0.0517], ["Cl", "4d", 0, 0.2741, 0.4975], ["Cl", "4d", 0, 0.3964, 0.1053]]}}, "notes_on_the_results": {"notes": ["The crystal's relaxation moved far from the starting structure.", "Through its 4 Cl, In shares edges with 4 Sn, and corners with 2 In (In–Cl–In 121°). Through its 5 Cl, Sn shares edges with 2 In, and corners with 3 Sn (Sn–Cl–Sn 155 to 168°). That count leaves out K.", "No moments survive from a start with parallel spins.", "The band gap is direct, at the zone-boundary point k = (0.5, 0.5, 0.5). Here k is in the reciprocal axes of the conventional cell."], "on_the_method": {"known_error": "On compounds with a large volume per atom in our tests, it missed measured formation enthalpies by 0.06 eV per atom and volumes by 1.7% on average. Its competing phases and elements may have used any of our builds. Put on one zero, their energies agreed within 0.13 meV per atom in nine of ten, but about one magnetic run in fifty ended in another state."}}, "run_times": {"relaxation_and_ground_state": ["The learned potential PET-MAD, first guess at the structure, which DFT may not use (12 atoms): 13 s on 4 vCPUs (AMD EPYC).", "r²SCAN+rVV10 single point, 2 runs (12 atoms): 13 s (24 k-points) and 29 s (25 k-points, spin-polarised) on 4 vCPUs (Intel Xeon).", "r²SCAN+rVV10 relaxation (12 atoms, 25 k-points, 9 steps): 46 s on 4 vCPUs (Intel Xeon).", "r²SCAN+rVV10 relaxation (12 atoms, 100 k-points, 2 steps): 14 s on 16 vCPUs (Intel Xeon).", "r²SCAN+rVV10 single point with band energies (12 atoms, 25 k-points, bands at 49 k-points): 6 s on 16 vCPUs (AMD EPYC).", "r²SCAN+rVV10 single point with band energies (12 atoms, 25 k-points, bands at 11 k-points): 18 s on 4 vCPUs (Intel Xeon).", "r²SCAN+rVV10+SOC single point with band energies, 2 runs (12 atoms, 24 k-points): 21 s (bands at 11 k-points) and 53 s (with a search for the band edges over many further k-points) on 16 vCPUs (Intel Xeon).", "Together these used 33 vCPU-minutes."]}}